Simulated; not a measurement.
{"formula": "CePdGa6", "space_group": "P4/mmm", "property": "plasma frequency and Fermi velocity", "method": {"name": "r²SCAN", "program": "The DFT code and BoltzTraP2 26.3.1", "known_error": "In our tests on 28 metals, its plasma frequencies missed the measured ones by 13% in the median and were mostly too high, most of all in the magnets Fe and FeSn, at 1.7 and 2.6 times the measured."}, "notes": ["BoltzTraP2 interpolated the bands from 1573 irreducible k-points. The sums over the Fermi surface are at 300 K, without spin–orbit coupling, averaged over magnetic domains. The plasma frequency is Drude's, unscreened. All electrons are taken to have one mean free path λ, which isn't calculated. Correlations that make electrons heavier are left out.", "These are the figures of the magnetic order that is given, and can change much with that order.", "Where Ce's 4f states lie at the Fermi level, their correlation can make the real velocity and plasma frequency far lower.", "The remaining notes are on the crystal's structure and ground state.", "r²SCAN leaves the 4f electron of trivalent Ce at the Fermi level, which can make an insulator a metal. A partly filled 4f shell has several states in r²SCAN, and a calculation can end in one that is up to 0.1 eV per atom above the lowest.", "r²SCAN can give a metal moments that are too large, or that the real one lacks, and can choose the wrong order."], "caution": "The crystal's structure or ground state is in some doubt; see the notes after the results.", "values": {"plasma_frequency_eV": 4.38, "rms_fermi_velocity_1e5_m_per_s": 6.7, "resistivity_times_mean_free_path_1e-16_ohm_m2": 18.5, "lowest_plasma_frequency_eV": 3.1, "highest_plasma_frequency_eV": 4.89, "resistivity_times_mean_free_path_along_best_axis_1e-16_ohm_m2": 15.1, "resistivity_times_mean_free_path_along_worst_axis_1e-16_ohm_m2": 33.8, "spin_polarisation_of_current_percent": -18}, "structure": {"cell": {"a": 4.363, "c": 7.866}, "sites": [["Ce", "1a", 0, 0, 0], ["Pd", "1b", 0, 0, 0.5], ["Ga", "2h", 0.5, 0.5, 0.1522], ["Ga", "4i", 0, 0.5, 0.3282]], "relaxed_in": "r²SCAN", "starting_structure": "a calculated one from the Materials Project"}, "ground_state": {"method": "r²SCAN", "program": "dft", "energy_above_hull_meV_per_atom": 0, "magnetic_order": "ferromagnetic", "kind_of_order_is_decided_in_this_method": false}, "notes_on_the_results": {"notes": ["The plasma frequency is 4.89 eV in the ab plane and 3.10 along c, with a root mean square of 4.38.", "The resistivity times λ is 15.1 × 10⁻¹⁶ Ω m² in the ab plane and 33.8 along c, with a harmonic mean of 18.5.", "The mean plasma frequency is 2.79 eV for the majority spin and 3.37 eV for the minority spin, which add in squares. In these sums the two spins have 0.15 and 0.15 states per eV and atom, with root-mean-square velocities of 6.02 and 7.32 × 10⁵ m/s. With one relaxation time, the current's spin polarisation is 18%, in favour of the minority spin.", "The remaining notes are on the crystal's structure and ground state.", "The magnetic order is undecided, since the lowest states are too close to rank with confidence.", "A distortion to a lower symmetry strains the crystal by up to 0.5%, which is averaged out in the structure that is given."]}, "run_times": {"this_property": ["r²SCAN single point with band energies, 8 runs (8 atoms, 630 k-points, spin-polarised): from 44 s (bands at 100 k-points) to 82 s (bands at 787 k-points) on 16 vCPUs (AMD EPYC), summing to 8.6 min.", "BoltzTraP2, band interpolation and Boltzmann transport, 4 runs (8 atoms): from 10 s (11 bands, 100 irreducible k-points) to 27 s (11 bands, 1,573 irreducible k-points) on 4 vCPUs (AMD EPYC), summing to 65 s.", "Together these used 2.4 vCPU-hours."]}}